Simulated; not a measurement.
{"material": "amorphous Si₀.₇Ti₀.₃O₁.₂₂N₀.₅₂ on GaN", "family": "amorphous insulators on GaN and silicon carbide", "design": {"channel": "GaN", "host": "Si", "guest": "Ti", "share": 0.3, "nitrogen": 0.3}, "what": "one periodic stack of amorphous Si₀.₇Ti₀.₃O₁.₂₂N₀.₅₂ and GaN(0001), with two interfaces", "formula": "Ga120Ti14H18N146O62Si32", "method": "Quenched from the melt with the learned potential PET-MAD, and partly relaxed in r²SCAN with the channel's inner planes held. The barriers use this stack's line-up, HSE06 edges for the channel, and dielectric-dependent PBE0 edges for the vibrating glass. The channel is two mirrored halves, whose backs are capped with hydrogen and face each other across a gap.", "check_against_measurements": {"summary": "Barriers for holes were compared with 18 photoemission values from three groups, mostly of simple oxides on GaN. A change of insulator within one group's values was 0.63 eV off, against 1.03 eV for predicting no change, but among the metal oxides alone it was hardly better than predicting no change. Barriers for electrons failed the same check (1.6 eV off, no better than no change), and oxynitrides, the interface's own dipole and the other properties are unchecked.", "properties": {"barrier for holes": {"bar": "missed, with an error in a change of 0.63 eV, where 0.5 was allowed and predicting no change gives 1.03", "least_change_taken_as_resolved": "0.65 eV"}}, "failed": {"barrier for electrons": "an error in a change of 1.63 eV, against a bar of 0.50 and 1.60 for predicting no change"}}, "known_limit": "Against 12 measured cases on GaN and SiC, ten of this method's conduction edges were within about 0.8 eV, as often high as low. MgO's was about 3 eV too low, and that of an oxide of Al and Ti 1.5 eV too high. So a change in the barrier for electrons between insulators was no better than predicting none.", "caveats": ["By our own rule, a cell is partly crystallised if its cations' strongest Bragg peak is over half a perfect crystal's. Glassy ones have 0.15 to 0.4 of it, and some lie between.", "The hybrid's gaps of these glasses can miss those of real films by about 2 eV either way. Silica's is 9.9 eV against a measured 8.9 (Afanas'ev and Stesmans, 2000), and MgO's barriers on GaN are 2.3 eV for holes and 0.1 for electrons, against a measured 1.2 and 2.8 (Supardan and colleagues, 2019)."], "against_photoemission": "This very pair wasn't compared. In the check's SiO₂ on GaN, the barrier for holes is within 0.1 eV of the median of 2 series of measurements (whose values span 1.2 eV). Nitrogen moves the valence edge, and this design may miss by another amount.", "quench_ps": 13.8, "partly_crystallised": false, "strongest_bragg_peak_of_the_cations": 0.241, "barriers_ev": {"electrons": 2.11, "holes": -0.232}, "r2scan_gap_at_one_k_point_ev": 0.467, "largest_force_left_ev_angstrom": 0.314, "structure_from_learned_potential": {"lattice_angstrom": [[9.567, 5.524, 0.0], [-9.567, 5.524, 0.0], [0.0, 0.0, 46.674]], "sites_fractional": [["Ga", 0.0005, 0.5006, 0.6023], ["Ga", 0.165, 0.8311, 0.598], ["Ga", 0.0008, 0.0074, 0.6013], ["Ga", 0.1693, 0.3325, 0.6016], ["Ga", 0.3342, 0.6676, 0.5994], ["Ga", 0.3289, 0.1586, 0.6006], ["Ga", 0.5001, 0.5015, 0.6006], ["Ga", 0.6698, 0.8362, 0.5998], ["Ga", 0.4966, 0.9966, 0.6009], ["Ga", 0.6601, 0.3352, 0.6048], ["Ga", 0.8405, 0.6675, 0.5979], ["Ga", 0.8302, 0.1643, 0.6037], ["N", 0.1657, 0.6649, 0.5866], ["N", 0.3317, 0.9962, 0.5854], ["N", 0.1686, 0.1689, 0.5865], ["N", 0.3336, 0.4994, 0.5866], ["N", 0.5022, 0.8331, 0.587], ["N", 0.4953, 0.3306, 0.5882], ["N", 0.6703, 0.6661, 0.5871], ["N", 0.8334, 0.0037, 0.5862], ["N", 0.6645, 0.1697, 0.59], ["N", 0.8303, 0.4949, 0.5879], ["N", 0.0018, 0.8393, 0.587], ["N", 0.9996, 0.3324, 0.59], ["Ga", 0.1664, 0.6659, 0.545], ["Ga", 0.3335, 0.0, 0.5445], ["Ga", 0.1672, 0.1672, 0.5453], ["Ga", 0.3332, 0.4992, 0.5452], ["Ga", 0.5005, 0.8336, 0.5452], ["Ga", 0.4997, 0.3327, 0.5461], ["Ga", 0.6667, 0.6666, 0.5451], ["Ga", 0.8337, 0.0011, 0.5453], ["Ga", 0.6668, 0.1676, 0.5468], ["Ga", 0.8323, 0.4978, 0.5457], ["Ga", 0.0005, 0.8353, 0.5449], ["Ga", 0.9998, 0.3326, 0.5466], ["N", 0.0, 0.5, 0.5318], ["N", 0.1667, 0.8333, 0.5318], ["N", 0.0, 0.0, 0.5318], ["N", 0.1667, 0.3333, 0.5318], ["N", 0.3333, 0.6667, 0.5318], ["N", 0.3333, 0.1667, 0.5318], ["N", 0.5, 0.5, 0.5318], ["N", 0.6667, 0.8333, 0.5318], ["N", 0.5, 0.0, 0.5318], ["N", 0.6667, 0.3333, 0.5318], ["N", 0.8333, 0.6667, 0.5318], ["N", 0.8333, 0.1667, 0.5318], ["Ga", 0.0, 0.5, 0.4898], ["Ga", 0.1667, 0.8333, 0.4898], ["Ga", 0.0, 0.0, 0.4898], ["Ga", 0.1667, 0.3333, 0.4898], ["Ga", 0.3333, 0.6667, 0.4898], ["Ga", 0.3333, 0.1667, 0.4898], ["Ga", 0.5, 0.5, 0.4898], ["Ga", 0.6667, 0.8333, 0.4898], ["Ga", 0.5, 0.0, 0.4898], ["Ga", 0.6667, 0.3333, 0.4898], ["Ga", 0.8333, 0.6667, 0.4898], ["Ga", 0.8333, 0.1667, 0.4898], ["N", 0.1667, 0.6667, 0.4761], ["N", 0.3333, 1.0, 0.4761], ["N", 0.1667, 0.1667, 0.4761], ["N", 0.3333, 0.5, 0.4761], ["N", 0.5, 0.8333, 0.4761], ["N", 0.5, 0.3333, 0.4761], ["N", 0.6667, 0.6667, 0.4761], ["N", 0.8333, 1.0, 0.4761], ["N", 0.6667, 0.1667, 0.4761], ["N", 0.8333, 0.5, 0.4761], ["N", 0.0, 0.8333, 0.4761], ["N", 1.0, 0.3333, 0.4761], ["Ga", 0.1667, 0.6667, 0.4342], ["Ga", 0.3333, 1.0, 0.4342], ["Ga", 0.1667, 0.1667, 0.4342], ["Ga", 0.3333, 0.5, 0.4342], ["Ga", 0.5, 0.8333, 0.4342], ["Ga", 0.5, 0.3333, 0.4342], ["Ga", 0.6667, 0.6667, 0.4342], ["Ga", 0.8333, 1.0, 0.4342], ["Ga", 0.6667, 0.1667, 0.4342], ["Ga", 0.8333, 0.5, 0.4342], ["Ga", 0.0, 0.8333, 0.4342], ["Ga", 1.0, 0.3333, 0.4342], ["N", 0.0, 0.5, 0.4205], ["N", 0.1667, 0.8333, 0.4205], ["N", 0.0, 0.0, 0.4205], ["N", 0.1667, 0.3333, 0.4205], ["N", 0.3333, 0.6667, 0.4205], ["N", 0.3333, 0.1667, 0.4205], ["N", 0.5, 0.5, 0.4205], ["N", 0.6667, 0.8333, 0.4205], ["N", 0.5, 0.0, 0.4205], ["N", 0.6667, 0.3333, 0.4205], ["N", 0.8333, 0.6667, 0.4205], ["N", 0.8333, 0.1667, 0.4205], ["Ga", 0.0, 0.5, 0.3786], ["Ga", 0.1667, 0.8333, 0.3786], ["Ga", 0.0, 0.0, 0.3786], ["Ga", 0.1667, 0.3333, 0.3786], ["Ga", 0.3333, 0.6667, 0.3786], ["Ga", 0.3333, 0.1667, 0.3786], ["Ga", 0.5, 0.5, 0.3786], ["Ga", 0.6667, 0.8333, 0.3786], ["Ga", 0.5, 0.0, 0.3786], ["Ga", 0.6667, 0.3333, 0.3786], ["Ga", 0.8333, 0.6667, 0.3786], ["Ga", 0.8333, 0.1667, 0.3786], ["N", 0.1667, 0.6667, 0.3648], ["N", 0.3333, 1.0, 0.3648], ["N", 0.1667, 0.1667, 0.3648], ["N", 0.3333, 0.5, 0.3648], ["N", 0.5, 0.8333, 0.3648], ["N", 0.5, 0.3333, 0.3648], ["N", 0.6667, 0.6667, 0.3648], ["N", 0.8333, 1.0, 0.3648], ["N", 0.6667, 0.1667, 0.3648], ["N", 0.8333, 0.5, 0.3648], ["N", 0.0, 0.8333, 0.3648], ["N", 1.0, 0.3333, 0.3648], ["H", 0.3333, 1.0, 0.343], ["H", 0.1667, 0.1667, 0.343], ["H", 0.3333, 0.5, 0.343], ["H", 0.5, 0.8333, 0.343], ["H", 0.6667, 0.6667, 0.343], ["H", 0.6667, 0.1667, 0.343], ["H", 0.8333, 0.5, 0.343], ["H", 0.0, 0.8333, 0.343], ["H", 1.0, 0.3333, 0.343], ["Ga", 0.9963, 0.5001, 0.0003], ["Ga", 0.1618, 0.8245, 0.999], ["Ga", 0.0051, 0.0023, 0.0025], ["Ga", 0.1599, 0.3311, 0.0022], ["Ga", 0.342, 0.6698, 0.996], ["Ga", 0.3321, 0.1526, 0.9997], ["Ga", 0.5022, 0.4999, 0.9989], ["Ga", 0.6699, 0.8327, 0.0048], ["Ga", 0.504, 0.9984, 0.0013], ["Ga", 0.6678, 0.3355, 0.001], ["Ga", 0.8303, 0.6637, 0.0008], ["Ga", 0.8394, 0.1726, 0.007], ["N", 0.1721, 0.6637, 0.012], ["N", 0.3308, 0.9901, 0.0141], ["N", 0.1738, 0.1683, 0.014], ["N", 0.3335, 0.4985, 0.0113], ["N", 0.5011, 0.8324, 0.0146], ["N", 0.493, 0.3273, 0.0122], ["N", 0.664, 0.6599, 0.0156], ["N", 0.8395, 0.0045, 0.0146], ["N", 0.6695, 0.1693, 0.0142], ["N", 0.8316, 0.4996, 0.0152], ["N", 0.9979, 0.832, 0.0138], ["N", 0.9998, 0.3407, 0.0171], ["Ga", 0.1683, 0.6664, 0.0547], ["Ga", 0.3324, 0.9984, 0.0559], ["Ga", 0.1687, 0.1674, 0.0561], ["Ga", 0.3344, 0.5013, 0.0548], ["Ga", 0.4985, 0.8324, 0.0561], ["Ga", 0.4985, 0.3328, 0.0552], ["Ga", 0.6664, 0.6643, 0.0567], ["Ga", 0.8344, 0.9999, 0.0572], ["Ga", 0.6658, 0.1673, 0.0566], ["Ga", 0.8335, 0.5001, 0.0562], ["Ga", 0.9998, 0.8323, 0.0559], ["Ga", 0.001, 0.336, 0.0578], ["N", 0.0, 0.5, 0.0694], ["N", 0.1667, 0.8333, 0.0694], ["N", 0.0, 0.0, 0.0694], ["N", 0.1667, 0.3333, 0.0694], ["N", 0.3333, 0.6667, 0.0694], ["N", 0.3333, 0.1667, 0.0694], ["N", 0.5, 0.5, 0.0694], ["N", 0.6667, 0.8333, 0.0694], ["N", 0.5, 0.0, 0.0694], ["N", 0.6667, 0.3333, 0.0694], ["N", 0.8333, 0.6667, 0.0694], ["N", 0.8333, 0.1667, 0.0694], ["Ga", 0.0, 0.5, 0.1113], ["Ga", 0.1667, 0.8333, 0.1113], ["Ga", 0.0, 0.0, 0.1113], ["Ga", 0.1667, 0.3333, 0.1113], ["Ga", 0.3333, 0.6667, 0.1113], ["Ga", 0.3333, 0.1667, 0.1113], ["Ga", 0.5, 0.5, 0.1113], ["Ga", 0.6667, 0.8333, 0.1113], ["Ga", 0.5, 0.0, 0.1113], ["Ga", 0.6667, 0.3333, 0.1113], ["Ga", 0.8333, 0.6667, 0.1113], ["Ga", 0.8333, 0.1667, 0.1113], ["N", 0.1667, 0.6667, 0.125], ["N", 0.3333, 1.0, 0.125], ["N", 0.1667, 0.1667, 0.125], ["N", 0.3333, 0.5, 0.125], ["N", 0.5, 0.8333, 0.125], ["N", 0.5, 0.3333, 0.125], ["N", 0.6667, 0.6667, 0.125], ["N", 0.8333, 1.0, 0.125], ["N", 0.6667, 0.1667, 0.125], ["N", 0.8333, 0.5, 0.125], ["N", 0.0, 0.8333, 0.125], ["N", 1.0, 0.3333, 0.125], ["Ga", 0.1667, 0.6667, 0.1669], ["Ga", 0.3333, 1.0, 0.1669], ["Ga", 0.1667, 0.1667, 0.1669], ["Ga", 0.3333, 0.5, 0.1669], ["Ga", 0.5, 0.8333, 0.1669], ["Ga", 0.5, 0.3333, 0.1669], ["Ga", 0.6667, 0.6667, 0.1669], ["Ga", 0.8333, 1.0, 0.1669], ["Ga", 0.6667, 0.1667, 0.1669], ["Ga", 0.8333, 0.5, 0.1669], ["Ga", 0.0, 0.8333, 0.1669], ["Ga", 1.0, 0.3333, 0.1669], ["N", 0.0, 0.5, 0.1806], ["N", 0.1667, 0.8333, 0.1806], ["N", 0.0, 0.0, 0.1806], ["N", 0.1667, 0.3333, 0.1806], ["N", 0.3333, 0.6667, 0.1806], ["N", 0.3333, 0.1667, 0.1806], ["N", 0.5, 0.5, 0.1806], ["N", 0.6667, 0.8333, 0.1806], ["N", 0.5, 0.0, 0.1806], ["N", 0.6667, 0.3333, 0.1806], ["N", 0.8333, 0.6667, 0.1806], ["N", 0.8333, 0.1667, 0.1806], ["Ga", 0.0, 0.5, 0.2226], ["Ga", 0.1667, 0.8333, 0.2226], ["Ga", 0.0, 0.0, 0.2226], ["Ga", 0.1667, 0.3333, 0.2226], ["Ga", 0.3333, 0.6667, 0.2226], ["Ga", 0.3333, 0.1667, 0.2226], ["Ga", 0.5, 0.5, 0.2226], ["Ga", 0.6667, 0.8333, 0.2226], ["Ga", 0.5, 0.0, 0.2226], ["Ga", 0.6667, 0.3333, 0.2226], ["Ga", 0.8333, 0.6667, 0.2226], ["Ga", 0.8333, 0.1667, 0.2226], ["N", 0.1667, 0.6667, 0.2363], ["N", 0.3333, 1.0, 0.2363], ["N", 0.1667, 0.1667, 0.2363], ["N", 0.3333, 0.5, 0.2363], ["N", 0.5, 0.8333, 0.2363], ["N", 0.5, 0.3333, 0.2363], ["N", 0.6667, 0.6667, 0.2363], ["N", 0.8333, 1.0, 0.2363], ["N", 0.6667, 0.1667, 0.2363], ["N", 0.8333, 0.5, 0.2363], ["N", 0.0, 0.8333, 0.2363], ["N", 1.0, 0.3333, 0.2363], ["H", 0.3333, 1.0, 0.2581], ["H", 0.1667, 0.1667, 0.2581], ["H", 0.3333, 0.5, 0.2581], ["H", 0.5, 0.8333, 0.2581], ["H", 0.6667, 0.6667, 0.2581], ["H", 0.6667, 0.1667, 0.2581], ["H", 0.8333, 0.5, 0.2581], ["H", 0.0, 0.8333, 0.2581], ["H", 1.0, 0.3333, 0.2581], ["N", 0.3728, 0.9677, 0.7416], ["O", 0.1663, 0.4591, 0.7361], ["N", 0.2734, 0.0342, 0.8468], ["O", 0.6881, 0.8125, 0.9674], ["Si", 0.8002, 0.9291, 0.9186], ["Si", 0.2068, 0.3663, 0.8161], ["Si", 0.5589, 0.7056, 0.9479], ["N", 0.9974, 0.7181, 0.8134], ["Ti", 0.5965, 0.6414, 0.8169], ["Ti", 0.8453, 0.0075, 0.6582], ["Si", 0.4345, 0.971, 0.7076], ["O", 0.3431, 0.5758, 0.6943], ["Si", 0.5449, 0.4097, 0.6624], ["Si", 0.142, 0.9932, 0.8705], ["Si", 0.3306, 0.5579, 0.7288], ["N", 0.4155, 0.7036, 0.7512], ["O", 0.7897, 0.2829, 0.837], ["Si", 0.9175, 0.0669, 0.8115], ["N", 0.11, 0.793, 0.9591], ["O", 0.3262, 0.6392, 0.6384], ["Si", 0.3733, 0.4833, 0.875], ["O", 0.5702, 0.1257, 0.7029], ["N", 0.399, 0.3071, 0.6808], ["Si", 0.0083, 0.6673, 0.6559], ["Si", 0.5962, 0.9166, 0.83], ["Ti", 0.3429, 0.5156, 0.6578], ["O", 0.3652, 0.8672, 0.9226], ["O", 0.1127, 0.1253, 0.871], ["O", 0.1845, 0.9779, 0.9041], ["O", 0.2816, 0.5116, 0.7975], ["Ti", 0.3543, 0.3042, 0.7193], ["O", 0.7382, 0.6405, 0.8969], ["N", 0.0188, 0.9888, 0.8212], ["Si", 0.0942, 0.0808, 0.7141], ["O", 0.8098, 0.6359, 0.9617], ["N", 0.6898, 0.0009, 0.7417], ["Ti", 0.1263, 0.9487, 0.9408], ["N", 0.0266, 0.2515, 0.8165], ["O", 0.8431, 0.0508, 0.9435], ["N", 0.245, 0.7344, 0.7887], ["Ti", 0.1939, 0.1629, 0.6606], ["Si", 0.3247, 0.6979, 0.9247], ["O", 0.6452, 0.5399, 0.6865], ["O", 0.2714, 0.2698, 0.8066], ["Ti", 0.0394, 0.6033, 0.7975], ["Si", 0.8593, 0.062, 0.7497], ["O", 0.6999, 0.293, 0.7512], ["Si", 0.9529, 0.3255, 0.8377], ["O", 0.9829, 0.5064, 0.7547], ["O", 0.0556, 0.2823, 0.9689], ["O", 0.5782, 0.5203, 0.7898], ["N", 0.5213, 0.531, 0.6421], ["O", 0.5666, 0.8679, 0.8645], ["Si", 0.3059, 0.958, 0.6512], ["O", 0.0373, 0.4891, 0.8283], ["O", 0.0034, 0.5347, 0.6407], ["O", 0.663, 0.3985, 0.9034], ["O", 0.4376, 0.9546, 0.6379], ["O", 0.6349, 0.7367, 0.7259], ["Ti", 0.7193, 0.6956, 0.6534], ["Si", 0.9995, 0.3869, 0.737], ["Si", 0.9416, 0.8144, 0.8299], ["N", 0.3993, 0.6855, 0.9564], ["Ti", 0.7235, 0.1954, 0.7258], ["O", 0.9585, 0.6525, 0.9138], ["O", 0.1611, 0.2426, 0.7038], ["O", 0.6399, 0.3556, 0.9628], ["O", 0.3119, 0.9413, 0.6854], ["N", 0.3742, 0.6212, 0.897], ["O", 0.5329, 0.1882, 0.8668], ["N", 0.2718, 0.0095, 0.7841], ["O", 0.2113, 0.3408, 0.6419], ["Si", 0.3655, 0.6807, 0.7872], ["O", 0.7738, 0.7518, 0.8262], ["O", 0.806, 0.1317, 0.6431], ["Si", 0.4196, 0.0168, 0.9396], ["O", 0.8953, 0.3366, 0.7095], ["N", 0.4678, 0.2762, 0.7487], ["N", 0.7081, 0.8418, 0.6396], ["O", 0.9035, 0.0161, 0.7781], ["N", 0.2908, 0.0966, 0.6396], ["Si", 0.5389, 0.7386, 0.8834], ["O", 0.9358, 0.021, 0.7244], ["Ti", 0.9614, 0.6364, 0.7287], ["O", 0.8521, 0.0218, 0.8896], ["Ti", 0.6494, 0.4358, 0.762], ["N", 0.4478, 0.3821, 0.8883], ["O", 0.2161, 0.1078, 0.7375], ["O", 0.1527, 0.813, 0.641], ["Ti", 0.2097, 0.0841, 0.8118], ["N", 0.9868, 0.8319, 0.8669], ["O", 0.4053, 0.4681, 0.7362], ["Si", 0.6198, 0.5124, 0.8767], ["O", 0.0767, 0.2185, 0.9162], ["N", 0.768, 0.5925, 0.7371], ["O", 0.8056, 0.7902, 0.6872], ["O", 0.4877, 0.858, 0.7049], ["O", 0.0904, 0.7818, 0.7513], ["N", 0.631, 0.7943, 0.9156], ["Si", 0.0415, 0.6351, 0.941], ["N", 0.0002, 0.6639, 0.6916], ["Si", 0.5637, 0.8322, 0.7324], ["Si", 0.7166, 0.6655, 0.7114], ["Ti", 0.6824, 0.4982, 0.941], ["O", 0.4695, 0.148, 0.9187], ["O", 0.875, 0.6821, 0.6396], ["O", 0.9134, 0.8658, 0.9214], ["Ti", 0.6871, 0.3549, 0.8238], ["O", 0.9605, 0.5034, 0.9622], ["O", 0.9273, 0.2329, 0.753], ["O", 0.7754, 0.4553, 0.7932], ["O", 0.5078, 0.2175, 0.8148], ["O", 0.6326, 0.357, 0.644], ["Si", 0.4449, 0.0923, 0.839], ["N", 0.5411, 0.6081, 0.8619], ["O", 0.3067, 0.0575, 0.9589], ["O", 0.5298, 0.0292, 0.9631], ["O", 0.6838, 0.4836, 0.8485], ["N", 0.5141, 0.7589, 0.8094], ["O", 0.4909, 0.9824, 0.8292], ["Si", 0.5116, 0.2633, 0.8943], ["O", 0.0576, 0.0508, 0.9623], ["O", 0.1585, 0.6093, 0.9263], ["N", 0.0077, 0.0563, 0.6405], ["O", 0.9801, 0.2852, 0.8706], ["O", 0.2578, 0.4173, 0.8503], ["O", 0.1093, 0.0066, 0.6864], ["Si", 0.0022, 0.1648, 0.8844], ["Si", 0.3546, 0.1059, 0.754], ["Si", 0.0102, 0.1592, 0.9468], ["O", 0.5393, 0.5439, 0.9554], ["Si", 0.9061, 0.747, 0.8971], ["Si", 0.244, 0.8576, 0.7666], ["N", 0.7653, 0.0185, 0.8262]]}, "structure_after_r2scan": {"lattice_angstrom": [[9.567, 5.524, 0.0], [-9.567, 5.524, 0.0], [0.0, 0.0, 46.674]], "sites_fractional": [["Ga", 0.0001, 0.5029, 0.6022], ["Ga", 0.1661, 0.8336, 0.5986], ["Ga", 0.0007, 0.0089, 0.6009], ["Ga", 0.1695, 0.3339, 0.6014], ["Ga", 0.3337, 0.6679, 0.5999], ["Ga", 0.329, 0.1601, 0.6005], ["Ga", 0.4997, 0.5036, 0.6006], ["Ga", 0.6703, 0.8378, 0.5996], ["Ga", 0.4958, 0.9972, 0.6006], ["Ga", 0.6591, 0.3365, 0.6047], ["Ga", 0.8392, 0.6688, 0.5975], ["Ga", 0.8297, 0.166, 0.6035], ["N", 0.1662, 0.6672, 0.5868], ["N", 0.3313, 0.9974, 0.5852], ["N", 0.1689, 0.1704, 0.5862], ["N", 0.3332, 0.5008, 0.5863], ["N", 0.5016, 0.8335, 0.587], ["N", 0.4953, 0.3327, 0.588], ["N", 0.6702, 0.6681, 0.5866], ["N", 0.8334, 0.0057, 0.586], ["N", 0.6635, 0.1707, 0.5898], ["N", 0.8296, 0.4959, 0.5877], ["N", 0.0026, 0.8403, 0.5868], ["N", 0.9997, 0.3344, 0.5898], ["Ga", 0.1666, 0.6664, 0.5453], ["Ga", 0.3333, 0.0001, 0.5445], ["Ga", 0.1673, 0.1675, 0.5453], ["Ga", 0.3332, 0.4995, 0.5453], ["Ga", 0.5002, 0.8335, 0.5454], ["Ga", 0.4996, 0.333, 0.5462], ["Ga", 0.6666, 0.6668, 0.5451], ["Ga", 0.8337, 0.0013, 0.5452], ["Ga", 0.6666, 0.1679, 0.5469], ["Ga", 0.8321, 0.4979, 0.5458], ["Ga", 0.0009, 0.8355, 0.545], ["Ga", 0.9998, 0.3329, 0.5468], ["N", 0.0, 0.5, 0.5318], ["N", 0.1667, 0.8333, 0.5318], ["N", 0.0, 0.0, 0.5318], ["N", 0.1667, 0.3333, 0.5318], ["N", 0.3333, 0.6667, 0.5318], ["N", 0.3333, 0.1667, 0.5318], ["N", 0.5, 0.5, 0.5318], ["N", 0.6667, 0.8333, 0.5318], ["N", 0.5, 0.0, 0.5318], ["N", 0.6667, 0.3333, 0.5318], ["N", 0.8333, 0.6667, 0.5318], ["N", 0.8333, 0.1667, 0.5318], ["Ga", 0.0, 0.5, 0.4898], ["Ga", 0.1667, 0.8333, 0.4898], ["Ga", 0.0, 0.0, 0.4898], ["Ga", 0.1667, 0.3333, 0.4898], ["Ga", 0.3333, 0.6667, 0.4898], ["Ga", 0.3333, 0.1667, 0.4898], ["Ga", 0.5, 0.5, 0.4898], ["Ga", 0.6667, 0.8333, 0.4898], ["Ga", 0.5, 0.0, 0.4898], ["Ga", 0.6667, 0.3333, 0.4898], ["Ga", 0.8333, 0.6667, 0.4898], ["Ga", 0.8333, 0.1667, 0.4898], ["N", 0.1667, 0.6667, 0.4761], ["N", 0.3333, 1.0, 0.4761], ["N", 0.1667, 0.1667, 0.4761], ["N", 0.3333, 0.5, 0.4761], ["N", 0.5, 0.8333, 0.4761], ["N", 0.5, 0.3333, 0.4761], ["N", 0.6667, 0.6667, 0.4761], ["N", 0.8333, 1.0, 0.4761], ["N", 0.6667, 0.1667, 0.4761], ["N", 0.8333, 0.5, 0.4761], ["N", 0.0, 0.8333, 0.4761], ["N", 1.0, 0.3333, 0.4761], ["Ga", 0.1667, 0.6667, 0.4342], ["Ga", 0.3333, 1.0, 0.4342], ["Ga", 0.1667, 0.1667, 0.4342], ["Ga", 0.3333, 0.5, 0.4342], ["Ga", 0.5, 0.8333, 0.4342], ["Ga", 0.5, 0.3333, 0.4342], ["Ga", 0.6667, 0.6667, 0.4342], ["Ga", 0.8333, 1.0, 0.4342], ["Ga", 0.6667, 0.1667, 0.4342], ["Ga", 0.8333, 0.5, 0.4342], ["Ga", 0.0, 0.8333, 0.4342], ["Ga", 1.0, 0.3333, 0.4342], ["N", 0.0, 0.5, 0.4205], ["N", 0.1667, 0.8333, 0.4205], ["N", 0.0, 0.0, 0.4205], ["N", 0.1667, 0.3333, 0.4205], ["N", 0.3333, 0.6667, 0.4205], ["N", 0.3333, 0.1667, 0.4205], ["N", 0.5, 0.5, 0.4205], ["N", 0.6667, 0.8333, 0.4205], ["N", 0.5, 0.0, 0.4205], ["N", 0.6667, 0.3333, 0.4205], ["N", 0.8333, 0.6667, 0.4205], ["N", 0.8333, 0.1667, 0.4205], ["Ga", 0.0, 0.5, 0.3786], ["Ga", 0.1667, 0.8333, 0.3786], ["Ga", 0.0, 0.0, 0.3786], ["Ga", 0.1667, 0.3333, 0.3786], ["Ga", 0.3333, 0.6667, 0.3786], ["Ga", 0.3333, 0.1667, 0.3786], ["Ga", 0.5, 0.5, 0.3786], ["Ga", 0.6667, 0.8333, 0.3786], ["Ga", 0.5, 0.0, 0.3786], ["Ga", 0.6667, 0.3333, 0.3786], ["Ga", 0.8333, 0.6667, 0.3786], ["Ga", 0.8333, 0.1667, 0.3786], ["N", 0.1667, 0.6667, 0.3648], ["N", 0.3333, 1.0, 0.3648], ["N", 0.1667, 0.1667, 0.3648], ["N", 0.3333, 0.5, 0.3648], ["N", 0.5, 0.8333, 0.3648], ["N", 0.5, 0.3333, 0.3648], ["N", 0.6667, 0.6667, 0.3648], ["N", 0.8333, 1.0, 0.3648], ["N", 0.6667, 0.1667, 0.3648], ["N", 0.8333, 0.5, 0.3648], ["N", 0.0, 0.8333, 0.3648], ["N", 1.0, 0.3333, 0.3648], ["H", 0.3333, 1.0, 0.343], ["H", 0.1667, 0.1667, 0.343], ["H", 0.3333, 0.5, 0.343], ["H", 0.5, 0.8333, 0.343], ["H", 0.6667, 0.6667, 0.343], ["H", 0.6667, 0.1667, 0.343], ["H", 0.8333, 0.5, 0.343], ["H", 0.0, 0.8333, 0.343], ["H", 1.0, 0.3333, 0.343], ["Ga", 0.9964, 0.5017, 0.0006], ["Ga", 0.1627, 0.8241, 0.9985], ["Ga", 0.0032, 0.9995, 0.0025], ["Ga", 0.1543, 0.3287, 0.0027], ["Ga", 0.3417, 0.6692, 0.9953], ["Ga", 0.3323, 0.1521, 0.9985], ["Ga", 0.5013, 0.4977, 0.9983], ["Ga", 0.67, 0.832, 0.004], ["Ga", 0.5059, 0.9997, 0.0003], ["Ga", 0.6672, 0.3336, 0.0012], ["Ga", 0.8281, 0.6613, 0.9993], ["Ga", 0.8493, 0.1775, 0.0031], ["N", 0.173, 0.6642, 0.0122], ["N", 0.3321, 0.991, 0.0138], ["N", 0.1724, 0.1675, 0.0135], ["N", 0.3314, 0.4962, 0.0108], ["N", 0.5015, 0.8324, 0.0141], ["N", 0.4919, 0.3263, 0.0127], ["N", 0.6633, 0.6585, 0.0154], ["N", 0.8388, 0.0042, 0.0144], ["N", 0.6747, 0.1689, 0.0133], ["N", 0.8308, 0.4996, 0.0151], ["N", 0.9972, 0.8299, 0.0135], ["N", 0.0021, 0.3454, 0.018], ["Ga", 0.1684, 0.6663, 0.0545], ["Ga", 0.3326, 0.9984, 0.0554], ["Ga", 0.1689, 0.1673, 0.0558], ["Ga", 0.334, 0.5009, 0.0544], ["Ga", 0.4986, 0.8327, 0.0555], ["Ga", 0.4981, 0.3327, 0.0551], ["Ga", 0.6666, 0.6643, 0.0562], ["Ga", 0.834, 0.0005, 0.0565], ["Ga", 0.6675, 0.1672, 0.0556], ["Ga", 0.8333, 0.5003, 0.056], ["Ga", 0.9993, 0.8316, 0.0555], ["Ga", 0.0002, 0.3357, 0.058], ["N", 0.0, 0.5, 0.0694], ["N", 0.1667, 0.8333, 0.0694], ["N", 0.0, 0.0, 0.0694], ["N", 0.1667, 0.3333, 0.0694], ["N", 0.3333, 0.6667, 0.0694], ["N", 0.3333, 0.1667, 0.0694], ["N", 0.5, 0.5, 0.0694], ["N", 0.6667, 0.8333, 0.0694], ["N", 0.5, 0.0, 0.0694], ["N", 0.6667, 0.3333, 0.0694], ["N", 0.8333, 0.6667, 0.0694], ["N", 0.8333, 0.1667, 0.0694], ["Ga", 0.0, 0.5, 0.1113], ["Ga", 0.1667, 0.8333, 0.1113], ["Ga", 0.0, 0.0, 0.1113], ["Ga", 0.1667, 0.3333, 0.1113], ["Ga", 0.3333, 0.6667, 0.1113], ["Ga", 0.3333, 0.1667, 0.1113], ["Ga", 0.5, 0.5, 0.1113], ["Ga", 0.6667, 0.8333, 0.1113], ["Ga", 0.5, 0.0, 0.1113], ["Ga", 0.6667, 0.3333, 0.1113], ["Ga", 0.8333, 0.6667, 0.1113], ["Ga", 0.8333, 0.1667, 0.1113], ["N", 0.1667, 0.6667, 0.125], ["N", 0.3333, 1.0, 0.125], ["N", 0.1667, 0.1667, 0.125], ["N", 0.3333, 0.5, 0.125], ["N", 0.5, 0.8333, 0.125], ["N", 0.5, 0.3333, 0.125], ["N", 0.6667, 0.6667, 0.125], ["N", 0.8333, 1.0, 0.125], ["N", 0.6667, 0.1667, 0.125], ["N", 0.8333, 0.5, 0.125], ["N", 0.0, 0.8333, 0.125], ["N", 1.0, 0.3333, 0.125], ["Ga", 0.1667, 0.6667, 0.1669], ["Ga", 0.3333, 1.0, 0.1669], ["Ga", 0.1667, 0.1667, 0.1669], ["Ga", 0.3333, 0.5, 0.1669], ["Ga", 0.5, 0.8333, 0.1669], ["Ga", 0.5, 0.3333, 0.1669], ["Ga", 0.6667, 0.6667, 0.1669], ["Ga", 0.8333, 1.0, 0.1669], ["Ga", 0.6667, 0.1667, 0.1669], ["Ga", 0.8333, 0.5, 0.1669], ["Ga", 0.0, 0.8333, 0.1669], ["Ga", 1.0, 0.3333, 0.1669], ["N", 0.0, 0.5, 0.1806], ["N", 0.1667, 0.8333, 0.1806], ["N", 0.0, 0.0, 0.1806], ["N", 0.1667, 0.3333, 0.1806], ["N", 0.3333, 0.6667, 0.1806], ["N", 0.3333, 0.1667, 0.1806], ["N", 0.5, 0.5, 0.1806], ["N", 0.6667, 0.8333, 0.1806], ["N", 0.5, 0.0, 0.1806], ["N", 0.6667, 0.3333, 0.1806], ["N", 0.8333, 0.6667, 0.1806], ["N", 0.8333, 0.1667, 0.1806], ["Ga", 0.0, 0.5, 0.2226], ["Ga", 0.1667, 0.8333, 0.2226], ["Ga", 0.0, 0.0, 0.2226], ["Ga", 0.1667, 0.3333, 0.2226], ["Ga", 0.3333, 0.6667, 0.2226], ["Ga", 0.3333, 0.1667, 0.2226], ["Ga", 0.5, 0.5, 0.2226], ["Ga", 0.6667, 0.8333, 0.2226], ["Ga", 0.5, 0.0, 0.2226], ["Ga", 0.6667, 0.3333, 0.2226], ["Ga", 0.8333, 0.6667, 0.2226], ["Ga", 0.8333, 0.1667, 0.2226], ["N", 0.1667, 0.6667, 0.2363], ["N", 0.3333, 1.0, 0.2363], ["N", 0.1667, 0.1667, 0.2363], ["N", 0.3333, 0.5, 0.2363], ["N", 0.5, 0.8333, 0.2363], ["N", 0.5, 0.3333, 0.2363], ["N", 0.6667, 0.6667, 0.2363], ["N", 0.8333, 1.0, 0.2363], ["N", 0.6667, 0.1667, 0.2363], ["N", 0.8333, 0.5, 0.2363], ["N", 0.0, 0.8333, 0.2363], ["N", 1.0, 0.3333, 0.2363], ["H", 0.3333, 1.0, 0.2581], ["H", 0.1667, 0.1667, 0.2581], ["H", 0.3333, 0.5, 0.2581], ["H", 0.5, 0.8333, 0.2581], ["H", 0.6667, 0.6667, 0.2581], ["H", 0.6667, 0.1667, 0.2581], ["H", 0.8333, 0.5, 0.2581], ["H", 0.0, 0.8333, 0.2581], ["H", 1.0, 0.3333, 0.2581], ["N", 0.3696, 0.966, 0.7418], ["O", 0.1609, 0.4753, 0.7374], ["N", 0.277, 0.0336, 0.8481], ["O", 0.684, 0.8017, 0.9669], ["Si", 0.7947, 0.9146, 0.9175], ["Si", 0.2136, 0.369, 0.8168], ["Si", 0.5544, 0.6964, 0.9475], ["N", 0.0029, 0.7202, 0.8126], ["Ti", 0.5987, 0.65, 0.8154], ["Ti", 0.8449, 0.0111, 0.6581], ["Si", 0.4423, 0.978, 0.7089], ["O", 0.3382, 0.5765, 0.695], ["Si", 0.5421, 0.4131, 0.6623], ["Si", 0.1425, 0.9889, 0.8708], ["Si", 0.3258, 0.5624, 0.7298], ["N", 0.4161, 0.7068, 0.7516], ["O", 0.8048, 0.2973, 0.8346], ["Si", 0.9272, 0.0764, 0.8122], ["N", 0.11, 0.7862, 0.9592], ["O", 0.3244, 0.6332, 0.6383], ["Si", 0.3773, 0.4821, 0.8758], ["O", 0.5826, 0.1328, 0.706], ["N", 0.3912, 0.3146, 0.6797], ["Si", 0.0031, 0.6731, 0.6552], ["Si", 0.6054, 0.9255, 0.8303], ["Ti", 0.3404, 0.5116, 0.659], ["O", 0.3614, 0.8627, 0.9218], ["O", 0.1156, 0.1223, 0.8735], ["O", 0.1777, 0.9636, 0.9047], ["O", 0.2893, 0.5201, 0.7998], ["Ti", 0.3446, 0.3029, 0.719], ["O", 0.7423, 0.6326, 0.8952], ["N", 0.0241, 0.9926, 0.8217], ["Si", 0.0868, 0.0742, 0.7131], ["O", 0.8055, 0.6239, 0.9607], ["N", 0.6893, 0.9996, 0.7438], ["Ti", 0.1169, 0.9382, 0.9406], ["N", 0.0339, 0.2618, 0.8172], ["O", 0.8257, 0.0321, 0.9423], ["N", 0.2598, 0.7473, 0.7909], ["Ti", 0.1908, 0.1628, 0.6603], ["Si", 0.3215, 0.6939, 0.9242], ["O", 0.6412, 0.5421, 0.686], ["O", 0.2711, 0.2699, 0.8047], ["Ti", 0.0742, 0.6125, 0.8061], ["Si", 0.8589, 0.059, 0.7496], ["O", 0.6716, 0.2641, 0.7595], ["Si", 0.9638, 0.3333, 0.8402], ["O", 0.9915, 0.4766, 0.7762], ["O", 0.0068, 0.246, 0.9725], ["O", 0.5621, 0.534, 0.7862], ["N", 0.5207, 0.5341, 0.6413], ["O", 0.5718, 0.8718, 0.8648], ["Si", 0.3075, 0.9629, 0.6518], ["O", 0.0628, 0.5013, 0.838], ["O", 0.0016, 0.5419, 0.6401], ["O", 0.6779, 0.3837, 0.9081], ["O", 0.4324, 0.9517, 0.637], ["O", 0.631, 0.7356, 0.7252], ["Ti", 0.7164, 0.6988, 0.6538], ["Si", 0.0028, 0.4032, 0.748], ["Si", 0.9454, 0.8143, 0.829], ["N", 0.3968, 0.6815, 0.9557], ["Ti", 0.7246, 0.2062, 0.7322], ["O", 0.9661, 0.6522, 0.9131], ["O", 0.1509, 0.2356, 0.7022], ["O", 0.626, 0.3405, 0.9637], ["O", 0.3251, 0.9566, 0.6856], ["N", 0.3718, 0.6192, 0.8962], ["O", 0.5478, 0.1982, 0.8664], ["N", 0.2518, 0.9999, 0.7824], ["O", 0.2103, 0.3402, 0.641], ["Si", 0.3739, 0.6884, 0.7881], ["O", 0.7774, 0.7522, 0.8248], ["O", 0.8054, 0.1353, 0.6426], ["Si", 0.4129, 0.0135, 0.9386], ["O", 0.8997, 0.4146, 0.7239], ["N", 0.4564, 0.2715, 0.7467], ["N", 0.7089, 0.8466, 0.6391], ["O", 0.9258, 0.0395, 0.7779], ["N", 0.2907, 0.0991, 0.6391], ["Si", 0.5359, 0.738, 0.8827], ["O", 0.9284, 0.0133, 0.7236], ["Ti", 0.9481, 0.6146, 0.7261], ["O", 0.8513, 0.0102, 0.8891], ["Ti", 0.6279, 0.4377, 0.7627], ["N", 0.467, 0.3919, 0.8892], ["O", 0.2094, 0.1033, 0.736], ["O", 0.1519, 0.8175, 0.6413], ["Ti", 0.2144, 0.0858, 0.8122], ["N", 0.9877, 0.8297, 0.8664], ["O", 0.39, 0.4625, 0.7368], ["Si", 0.6221, 0.5245, 0.8734], ["O", 0.0662, 0.2114, 0.9185], ["N", 0.7604, 0.5849, 0.7366], ["O", 0.8038, 0.79, 0.687], ["O", 0.4932, 0.8638, 0.7051], ["O", 0.0964, 0.7487, 0.7479], ["N", 0.6273, 0.7802, 0.9149], ["Si", 0.0404, 0.6285, 0.941], ["N", 0.981, 0.6683, 0.6903], ["Si", 0.5641, 0.834, 0.7332], ["Si", 0.715, 0.6654, 0.7115], ["Ti", 0.6718, 0.4816, 0.941], ["O", 0.4566, 0.1386, 0.9164], ["O", 0.8705, 0.6861, 0.6383], ["O", 0.9106, 0.8559, 0.9212], ["Ti", 0.6824, 0.3491, 0.8229], ["O", 0.9614, 0.4962, 0.9623], ["O", 0.921, 0.2305, 0.7466], ["O", 0.7429, 0.4567, 0.7928], ["O", 0.4975, 0.2136, 0.8152], ["O", 0.6282, 0.3585, 0.6436], ["Si", 0.4479, 0.0938, 0.8404], ["N", 0.5386, 0.611, 0.8604], ["O", 0.3003, 0.0545, 0.9583], ["O", 0.5237, 0.0263, 0.962], ["O", 0.6844, 0.4818, 0.8476], ["N", 0.525, 0.7705, 0.809], ["O", 0.4992, 0.9896, 0.8297], ["Si", 0.5279, 0.2689, 0.8949], ["O", 0.0477, 0.0413, 0.9624], ["O", 0.1562, 0.6009, 0.9262], ["N", 0.0049, 0.0585, 0.6395], ["O", 0.9764, 0.2756, 0.8723], ["O", 0.2641, 0.4055, 0.8514], ["O", 0.1038, 0.0028, 0.685], ["Si", 0.9998, 0.1567, 0.8857], ["Si", 0.3445, 0.0998, 0.7534], ["Si", 0.9888, 0.1397, 0.9475], ["O", 0.5311, 0.5342, 0.9557], ["Si", 0.9093, 0.741, 0.8962], ["Si", 0.2383, 0.8493, 0.7662], ["N", 0.7729, 0.0254, 0.8255]]}, "definitions": "The barrier for holes is the channel's valence edge less the insulator's, and that for electrons is the insulator's conduction edge less the channel's. By our own rule, the glass's valence edge passes over one filled level for every 20 anions, which in oxides usually puts it 0.2 to 0.7 eV under the highest, and with nitrogen can put it further. Its conduction edge passes over up to as many empty levels that are spread over fewer than ten atoms.", "run_times": ["r²SCAN and HSE06 on the channel's crystal (4 atoms): 11 s on 16 vCPUs (Intel Xeon).", "melt, quench and vibrations of the glass with PET-MAD, 6 runs (118 atoms): 959 to 1,704 s each on 4 vCPUs (Intel Xeon).", "r²SCAN relaxation of the glass in the DFT code, 6 runs (118 atoms): 251 to 644 s each on 16 vCPUs (Intel Xeon).", "levels of the glass in the DFT code, once with HSE06 and twice with dielectric-dependent PBE0, 6 runs (118 atoms): 392 to 620 s each on 16 vCPUs (Intel Xeon).", "melt and quench of the insulator on the channel with PET-MAD, 10 runs (302 atoms): 765 to 1,683 s each on 16 vCPUs (AMD EPYC, Intel Xeon).", "r²SCAN relaxation of the stack in the DFT code, 10 runs (392 atoms): 387 to 962 s each on 16 vCPUs (Intel Xeon)."]}